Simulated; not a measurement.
{"material": "Pt(111) on BaSO₄(100) (baryte structure)", "family": "metal films on oxides and halides", "design": {"metal": "Pt(111)", "substrate": "BaSO4(100)"}, "interface": "Pt(111) on BaSO₄(100) (baryte structure)", "metal_structure": "fcc", "model": "A clean film on a clean face, at 0 K. It is strained to a common cell with at least six of its atoms to a layer, and never to a smaller one or a multiple of that, even where the two lattices match, so it usually meets the face at many different sites. The work of adhesion is the work to part them, or twice the metal's surface energy if that is less. The contact angle follows from it by the Young–Dupré equation.", "method": "r²SCAN+rVV10 with PAW at 450 eV, in the DFT code. The learned potential PET-MAD searched for the face's reconstruction and the film's placing, and DFT relaxed the lowest that it found, with the ceramic's lower half held and the film's outer layers rigid. There is no dipole correction. Each material's crystal and surface energy, and an insulator's band edges, were calculated once beforehand, and aren't among this design's timed runs.", "check_against_measurements": {"summary": "The work of adhesion was compared with published wetting, mostly read at second hand (Harding 1970, Ogino 1973, Li 1992, Gladkikh 2015, and others). Nearly all is of liquid drops, whose works were divided by 0.78, the median ratio of the liquids' measured tensions to the calculated surface energies. On 46 pairs, changes were 0.73 J/m² off, against 0.84 for predicting none, but changes of substrate alone were no better than predicting none, and Fe, Co and Ni on silica came out about 1 J/m² too low. So the least change is supported only for a change of metal. A single contact angle, fitted to all pairs, does better, at 0.60. Pairs that reacted in the laboratory were left out, though some are allowed here, such as Ti on MgO. The angle was not scored, and the height and the barrier are unchecked. Three pairs that were found later, on Y₂O₃ and BaTiO₃, were missed by 0.4 to 0.6 J/m², and leave those figures nearly as they are. Only 16 of the listed crystals were compared, so the rest are unchecked, as are films of Sb, Bi and compounds.", "properties": {"work of adhesion": {"bar": "missed, with an error in a change of 0.73 J/m² where at most 0.45 was allowed, and 73% of signs right where 80% were needed", "least_change_taken_as_resolved": "0.8 J/m²"}}, "failed": {"a work of adhesion's change between two substrates": "an error in a change of 0.68 J/m², against a bar of 0.45 and 0.60 for predicting no change"}}, "work_of_adhesion_J_per_m2": 0.54, "work_to_part_J_per_m2": 0.54, "work_to_part_before_sides_relax_J_per_m2": 0.63, "work_to_part_by_PET_MAD_J_per_m2": 0.26, "given_back_as_sides_relax_J_per_m2": {"film": 0.01, "ceramic": 0.08}, "contact_angle_degrees": 138, "metal_surface_energy_J_per_m2": 2.1, "ceramic_surface_energy_mean_of_both_faces_J_per_m2": 0.85, "first_layer_above_highest_ceramic_atom_angstrom": 2.2, "first_layer_to_nearest_ceramic_atom": {"Pt–S": {"least_angstrom": 3.32, "mean_angstrom": 4.05, "film_atoms": 12, "film_atoms_near_the_least": 4, "near_means_within_angstrom": 0.35}, "Pt–O": {"least_angstrom": 2.23, "mean_angstrom": 3.09, "film_atoms": 12, "film_atoms_near_the_least": 2, "near_means_within_angstrom": 0.35}, "Pt–Ba": {"least_angstrom": 3.63, "mean_angstrom": 4.33, "film_atoms": 12, "film_atoms_near_the_least": 2, "near_means_within_angstrom": 0.35}}, "in_the_top_angstrom_of_a_cell_of_the_bare_face": "1 O", "area_angstrom2": 77.1, "film_principal_strains": [-0.012, -0.0259], "angle_as_laid_between_film_shortest_in_plane_bond_and_face_shortest_repeat_degrees": 0.0, "k_mesh": [5, 2, 1], "electron_barrier_with_HSE06_edges_eV": 4.31, "ceramic_HSE06_gap_on_its_mesh_eV": 8.26, "barrier_range_over_the_middle_atoms_eV": 0.29, "barrier_definition": "The bulk's HSE06 conduction edge, lined up on the electrostatic potential at the slab's middle atoms, less the slab's r²SCAN+rVV10 Fermi level. The range is the span of those atoms' line-ups. That span is between single sites of a thin, relaxed slab, and isn't the mean's error. In 173 test designs the innermost atoms alone moved the mean by at most about 0.25 eV.", "bulk_HSE06_and_r2SCAN_edges_seconds_on_16_CPUs": 94, "crystals": ["BaSO₄ is indexed in Pnma, with a = 8.848 Å, b = 5.408 Å, c = 7.126 Å, as DFT relaxed it. It started from the Crystallography Open Database's entry 8107510, which PET-MAD relaxed first."], "structure_relaxed_by_PET_MAD": {"cell_angstrom": [[5.408, 0.0, 0.0], [0.0, 14.252, 0.0], [0.0, 0.0, 29.592]], "elements": ["S", "S", "O", "O", "O", "O", "O", "O", "Ba", "Ba", "O", "O", "O", "O", "Ba", "Ba", "O", "O", "O", "O", "O", "O", "S", "S", "S", "S", "O", "O", "O", "O", "O", "O", "Ba", "Ba", "O", "O", "O", "O", "Ba", "Ba", "O", "O", "O", "O", "O", "O", "S", "S", "Pt", "Pt", "Pt", "Pt", "Pt", "Pt", "Pt", "Pt", "Pt", "Pt", "Pt", "Pt", "Pt", "Pt", "Pt", "Pt", "Pt", "Pt", "Pt", "Pt", "Pt", "Pt", "Pt", "Pt", "Pt", "Pt", "Pt", "Pt", "Pt", "Pt", "Pt", "Pt", "Pt", "Pt", "Pt", "Pt", "Pt", "Pt", "Pt", "Pt", "Pt", "Pt", "Pt", "Pt", "Pt", "Pt", "Pt", "Pt"], "positions_angstrom": [[1.354, 5.876, 6.717], [1.354, 13.002, 6.717], [0.164, 4.978, 6.866], [0.164, 12.103, 6.866], [2.543, 4.976, 6.866], [2.543, 12.102, 6.866], [1.354, 13.772, 5.5], [1.354, 6.646, 5.5], [1.353, 2.591, 7.662], [1.353, 9.717, 7.662], [1.355, 6.825, 7.903], [1.355, 13.951, 7.903], [4.056, 3.179, 8.774], [4.056, 10.305, 8.774], [4.057, 5.976, 8.832], [4.057, 13.102, 8.832], [1.352, 4.3, 9.707], [1.352, 11.425, 9.707], [5.259, 1.333, 9.748], [5.259, 8.458, 9.748], [2.852, 1.333, 9.748], [2.852, 8.458, 9.748], [4.056, 2.202, 9.893], [4.056, 9.328, 9.893], [1.356, 4.844, 11.075], [1.348, 11.97, 11.075], [0.163, 5.712, 11.272], [0.127, 12.793, 11.29], [2.578, 5.667, 11.292], [2.542, 12.837, 11.275], [4.062, 2.872, 11.197], [4.05, 9.998, 11.198], [1.311, 1.067, 11.97], [1.394, 8.195, 11.969], [1.324, 3.803, 12.141], [1.378, 10.928, 12.141], [4.034, 0.38, 12.68], [4.08, 7.506, 12.682], [4.12, 4.501, 13.426], [3.992, 11.623, 13.431], [2.893, 8.916, 14.258], [2.849, 2.033, 14.033], [3.703, -0.091, 14.942], [4.394, 7.038, 14.946], [5.228, 1.773, 14.266], [5.275, 9.15, 14.038], [3.963, 1.06, 13.998], [4.152, 8.188, 13.998], [4.73, 16.756, 17.091], [7.419, 16.757, 17.07], [6.07, 19.091, 17.036], [4.737, 21.494, 17.09], [8.764, 19.087, 17.054], [7.423, 21.475, 17.106], [6.095, 23.883, 17.069], [4.75, 26.214, 17.054], [8.786, 23.883, 17.093], [7.443, 26.217, 17.035], [6.091, 14.35, 17.107], [8.778, 14.368, 17.087], [4.745, 14.641, 19.478], [7.475, 14.639, 19.431], [6.097, 17.017, 19.48], [4.727, 19.384, 19.47], [8.799, 17.025, 19.474], [7.428, 19.4, 19.466], [6.045, 21.765, 19.431], [4.723, 24.151, 19.474], [8.775, 21.766, 19.479], [7.425, 24.144, 19.48], [6.093, 26.526, 19.465], [8.794, 26.51, 19.47], [4.737, 12.564, 21.826], [7.441, 12.564, 21.826], [6.089, 14.94, 21.826], [4.737, 17.315, 21.826], [8.793, 14.94, 21.826], [7.441, 17.315, 21.826], [6.089, 19.69, 21.826], [4.737, 22.065, 21.826], [8.793, 19.69, 21.826], [7.441, 22.065, 21.826], [6.089, 24.441, 21.826], [8.793, 24.441, 21.826], [4.737, 15.731, 24.092], [7.441, 15.731, 24.092], [6.089, 18.106, 24.092], [4.737, 20.482, 24.092], [8.793, 18.106, 24.092], [7.441, 20.482, 24.092], [6.089, 22.857, 24.092], [4.737, 25.232, 24.092], [8.793, 22.857, 24.092], [7.441, 25.232, 24.092], [6.089, 13.356, 24.092], [8.793, 13.356, 24.092]]}, "structure_relaxed_by_DFT": {"cell_angstrom": [[5.408, 0.0, 0.0], [0.0, 14.252, 0.0], [0.0, 0.0, 29.592]], "elements": ["S", "S", "O", "O", "O", "O", "O", "O", "Ba", "Ba", "O", "O", "O", "O", "Ba", "Ba", "O", "O", "O", "O", "O", "O", "S", "S", "S", "S", "O", "O", "O", "O", "O", "O", "Ba", "Ba", "O", "O", "O", "O", "Ba", "Ba", "O", "O", "O", "O", "O", "O", "S", "S", "Pt", "Pt", "Pt", "Pt", "Pt", "Pt", "Pt", "Pt", "Pt", "Pt", "Pt", "Pt", "Pt", "Pt", "Pt", "Pt", "Pt", "Pt", "Pt", "Pt", "Pt", "Pt", "Pt", "Pt", "Pt", "Pt", "Pt", "Pt", "Pt", "Pt", "Pt", "Pt", "Pt", "Pt", "Pt", "Pt", "Pt", "Pt", "Pt", "Pt", "Pt", "Pt", "Pt", "Pt", "Pt", "Pt", "Pt", "Pt"], "positions_angstrom": [[1.354, 5.876, 6.717], [1.354, 13.002, 6.717], [0.164, 4.978, 6.866], [0.164, 12.103, 6.866], [2.543, 4.976, 6.866], [2.543, 12.102, 6.866], [1.354, 13.772, 5.5], [1.354, 6.646, 5.5], [1.353, 2.591, 7.662], [1.353, 9.717, 7.662], [1.355, 6.825, 7.903], [1.355, 13.951, 7.903], [4.056, 3.179, 8.774], [4.056, 10.305, 8.774], [4.057, 5.976, 8.832], [4.057, 13.102, 8.832], [1.352, 4.3, 9.707], [1.352, 11.425, 9.707], [5.259, 1.333, 9.748], [5.259, 8.458, 9.748], [2.852, 1.333, 9.748], [2.852, 8.458, 9.748], [4.056, 2.202, 9.893], [4.056, 9.328, 9.893], [1.354, 4.833, 11.081], [1.351, 11.959, 11.081], [0.164, 5.704, 11.271], [0.127, 12.778, 11.294], [2.577, 5.652, 11.294], [2.54, 12.83, 11.27], [4.064, 2.884, 11.184], [4.048, 10.01, 11.184], [1.294, 1.049, 11.984], [1.409, 8.175, 11.984], [1.319, 3.79, 12.139], [1.386, 10.915, 12.139], [4.02, 0.404, 12.597], [4.091, 7.529, 12.597], [4.11, 4.486, 13.466], [4.001, 11.611, 13.466], [2.904, 8.857, 14.23], [2.838, 2.026, 13.978], [3.648, -0.12, 14.843], [4.463, 7.005, 14.843], [5.207, 1.731, 14.229], [5.273, 9.151, 13.977], [3.937, 1.038, 13.937], [4.174, 8.163, 13.937], [4.745, 16.651, 17.065], [7.432, 16.651, 17.05], [6.083, 19.002, 17.008], [4.723, 21.404, 17.056], [8.777, 18.998, 17.013], [7.42, 21.374, 17.091], [6.088, 23.777, 17.05], [4.742, 26.124, 17.013], [8.774, 23.777, 17.065], [7.436, 26.128, 17.007], [6.099, 14.248, 17.091], [8.796, 14.278, 17.055], [4.736, 14.614, 19.423], [7.465, 14.612, 19.406], [6.093, 16.987, 19.429], [4.73, 19.357, 19.395], [8.795, 16.998, 19.417], [7.431, 19.37, 19.404], [6.055, 21.738, 19.406], [4.724, 24.124, 19.417], [8.784, 21.739, 19.423], [7.426, 24.113, 19.429], [6.088, 26.496, 19.404], [8.79, 26.482, 19.395], [4.732, 12.605, 21.744], [7.436, 12.605, 21.744], [6.084, 14.98, 21.744], [4.732, 17.356, 21.744], [8.788, 14.98, 21.744], [7.436, 17.356, 21.744], [6.084, 19.731, 21.744], [4.732, 22.106, 21.744], [8.788, 19.731, 21.744], [7.436, 22.106, 21.744], [6.084, 24.481, 21.744], [8.788, 24.481, 21.744], [4.732, 15.772, 24.01], [7.436, 15.772, 24.01], [6.084, 18.147, 24.01], [4.732, 20.522, 24.01], [8.788, 18.147, 24.01], [7.436, 20.522, 24.01], [6.084, 22.898, 24.01], [4.732, 25.273, 24.01], [8.788, 22.898, 24.01], [7.436, 25.273, 24.01], [6.084, 13.397, 24.01], [8.788, 13.397, 24.01]]}, "run_times": ["search of a film's placings with PET-MAD (96 atoms): 141 s on 16 vCPUs (AMD EPYC).", "r²SCAN+rVV10 relaxation of a slab, 5 runs (48 to 96 atoms): 42 to 266 s each on 16 vCPUs (AMD EPYC).", "r²SCAN+rVV10 levels of a slab (96 atoms): 69 s on 16 vCPUs (AMD EPYC)."]}